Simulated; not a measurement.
{"fragment": "MoF6", "formula": "MoF6", "covered_by": "F*, 12 in the cell, or 9.7 a nm²", "face": "tetragonal MoSi₂(112)", "about": "Part of a network of reactions for the thermal atomic layer deposition of MoSi2 on itself. The slab was cut from the crystal at rev-vdW-DF2's lattice (a = 3.215, c = 7.867 Å), and is 8.3 Å thick, with its lowest 57% of atoms held and Si outermost. In rev-vdW-DF2 it had the lowest surface energy of 19 endings of 9 low-index faces that aren't polar, each in its smallest cell, at chemical potentials midway between those of the film's equilibria with its two neighbouring solids. In rev-vdW-DF2's tests of this slab with Cl, CO and an adatom, a finer k-mesh than the energies' moved an energy of adsorption by up to 0.02 eV (1.8%), a wider cell (where the site was the same) by 0.03 eV (2.3%), and more held layers by 0.09 eV (7.4%), where the percentages are of those energies' mean size. Its outer atoms shift off their symmetric places, in patterns that lie within 0.02 eV a cell of one another. The film is taken to be this form of the crystal, though it may grow in another, or be amorphous.", "method": "Plane-wave PAW DFT in our DFT code. rev-vdW-DF2 made the structures and vibrations, from starts that learned potentials proposed, and r²SCAN+rVV10, optB88-vdW and RPBE are single points on those structures. optB88-vdW is close kin to rev-vdW-DF2, so their agreement shows little. RPBE has no dispersion, so it binds large fragments too weakly, to the slab and to each other. A star marks what is adsorbed. Energies are electronic, with no zero-point energy unless they say so. PET-MAD ran with D3 dispersion. The slab is Mo24Si60, with its lowest 48 atoms held, in a cell of 1.24 nm² by 27.5 Å, with a dipole correction. Its k-mesh is 2×2 shifted for structures and 3×3 for energies, which are extrapolated from a Gaussian smearing of 0.2 eV. Each energy had a search for lower electronic states. rev-vdW-DF2's also tested for a magnet, and the other methods have spin only where it found one. In a bond or a structure the slab's atoms are marked (s) and the layer's (l), and z is from the slab's highest atom under the layer alone. Atoms count as bonded within 1.22 times the sum of their covalent radii plus 0.1 Å, and hollows of different stacking aren't told apart. Wavenumbers are with the slab held still, so by the reduced mass the stretch of a bond to one of its atoms is too low, by up to about half where that atom is much the lighter. The layer is held still too, so the stretch of a heavy atom's bond to one of its light atoms can be several times too low. The layer's copies are spectators, and whatever the equation names is added to them. Every structure has that same count, which stay whole on the slab but are arranged anew, and its energy is taken against the layer alone, as its own search arranged it, which needn't be the lowest way. What is added can squeeze the spectators into the rest of a small cell, which can cost more than on a wide face at this coverage. Only a metal atom that is added, bare or in a complex, may bond to spectators, and not if one of its ligands is their like. Any other bond to one counts as another species, and so as another step. Whether such a layer would form, or last at a process's temperature, isn't tested here.", "the_layer_alone_in_rev-vdW-DF2": {"copies_by_their_bonds": {"F to 1 Si": 8, "F to 1 Mo and 1 Si": 3, "F to 2 Si": 1}, "it_rebuilds_the_face": "It moves atoms of the slab by up to about 1.6 Å."}, "known_errors": ["Against 9 binding energies of H, O and small molecules on Ru, Rh and Ir, derived from measurements, the mean absolute error was 0.33 eV (29% of the mean size) in rev-vdW-DF2, 0.49 (43%) in r²SCAN+rVV10, 0.33 (29%) in optB88-vdW and 0.29 (25%) in RPBE. In rev-vdW-DF2, all of them were too strong. RPBE's error is mostly that of NH₃ and two alkanes, which it binds too weakly or not at all. In rev-vdW-DF2, 7 differences between them of over 0.2 eV (0.61 on average) were 25% off, and 100% had the right sign. So rev-vdW-DF2 missed our pass mark (0.2 eV and 25%, with differences under 50% off and 85% right in sign). Trends between faces are barely tested. No measured case had a halogen, a precursor or a large ligand, or was on Mo or a compound.", "In all 26 whole reactions that were checked against tabulated enthalpies (of metal halides, carbonyls and RuO₄), all four methods put the way from the gaseous precursor to the film too far uphill, by a mean 1.6 to 1.9 eV a molecule (47% to 57% of the mean size). Their spread doesn't show this error, and how it's shared among the steps is unknown.", "That check is of clean faces. Among spectators only two values were checked, water's binding among O on Ru and CO's barrier to burning among O on Rh (with 0.44 of a layer, against the measured 0.5), and the mean absolute error was 0.18 eV (20% of the mean size) in rev-vdW-DF2, 0.33 (37%) in r²SCAN+rVV10, 0.18 (21%) in optB88-vdW and 0.27 (30%) in RPBE. These are too few for a pass.", "A lower arrangement may exist. A fragment that is no step's reactant has seldom had such a start.", "Of 161 random states and tops on covered faces, a search twice as long from another seed found one lower by over 0.1 eV for 29 (18%), by 1.12 eV at most, and only a higher one for 25. It found one for 1 of the 2 that had none.", "In 14 random cases with no spin in the narrower cells, VASP's r²SCAN+rVV10 gave the saddles' heights over their two ends within 0.008 eV of this program's on average (1.0% of their mean size), and 0.04 eV at worst."], "search": "The learned potential PET-MAD relaxed 56 starts, and then 32 changes to the lowest. The starts brought the free molecule down onto the layer or into a hole in it, or took its poses from the clean face, so a lower form may lie behind a barrier. Some were set aside, as it bonded to a spectator (2 starts). Another learned potential relaxed the lowest again. DFT relaxed 6 of the proposed structures.", "reaction": "MoF6(g) → MoF6*", "its_energy_eV": {"covered": {"rev-vdW-DF2": -0.75, "r²SCAN+rVV10": -1.18, "optB88-vdW": -1.12, "RPBE": 0.15, "range": "1.33 eV, 166% of their mean size (0.43 eV without RPBE)", "signs": "differ, but only by RPBE's"}, "clean": {"rev-vdW-DF2": -2.46, "r²SCAN+rVV10": -3.16, "optB88-vdW": -2.69, "RPBE": -1.92}}, "rise_from_the_clean_face_eV": {"rev-vdW-DF2": 1.71, "r²SCAN+rVV10": 1.97, "optB88-vdW": 1.57, "RPBE": 2.07, "range": "0.50 eV, 27% of their mean size (0.40 eV without RPBE)", "signs": "agree"}, "in_rev-vdW-DF2": {"bonded": "F to 1 Si (×2)", "bonded_on_the_clean_face": "F to 1 Si (×2)", "bonds_to_the_slab_Å": {"F3–Si(s)": [1.81], "F6–Si(s)": [1.71]}, "own_bonds_Å": {"Mo1–F2": 1.84, "Mo1–F3": 2.17, "Mo1–F4": 1.84, "Mo1–F5": 1.83, "Mo1–F6": 2.26, "Mo1–F7": 1.85}, "bader_charge_e": -1.19, "bader_charges_e": {"Mo1": 2.64, "F2": -0.53, "F3": -0.82, "F4": -0.56, "F5": -0.54, "F6": -0.85, "F7": -0.54}, "work_function_eV": {"the_layer_alone": 6.27, "with_it": 6.49}, "moment_of_the_cell_μB": 1.31, "to_the_nearest_spectators_Å": ["F5–F(l) 2.82", "F4–F(l) 2.89", "F3–F(l) 3.16"], "structure_Å": "Mo1 0.00 0.00 2.16; F2 -1.42 0.58 3.18; F3 -1.28 -0.07 0.42; F4 0.57 1.55 1.34; F5 -0.26 -1.81 2.13; F6 1.63 -0.69 0.75; F7 1.18 0.05 3.58; Si(s) -1.02 0.20 -1.35; Si(s) 1.68 -0.53 -0.96; F(l) -1.09 -2.92 -0.33; F(l) 3.10 2.91 0.99; F(l) -4.32 0.35 -0.36"}, "doubts": ["Some of these results are doubtful; see the notes after them."], "notes_on_the_results": {"doubts": ["MoF6*, with the layer, moves an atom of the slab by about 1.56 Å, so it doesn't simply lie on the face as that was cut.", "In rev-vdW-DF2 1 of 6 starts of MoF6* didn't stay as they were. The lowest of those became MoF5* + F*, 0.23 eV above the given state, which may be short-lived.", "In MoF6* on the clean face one Mo–F bond is 2.40 Å, against another's 1.86, so that ligand has nearly left."]}, "run_times": ["a search for a fragment's layers with the learned potential PET-MAD (113 atoms): 2,383 s on 16 vCPUs (AMD EPYC).", "anneals by molecular dynamics, and relaxations with a learned potential, and not DFT (96 atoms): 78 s on one shared H100.", "relaxations with a learned potential, and not DFT, 2 runs (96 to 103 atoms): 2 to 3 s each on one shared H100.", "rev-vdW-DF2 relaxation of a slab in our DFT code, 11 runs (96 to 103 atoms): 76 to 983 s each on 16 vCPUs (AMD EPYC, Intel Xeon).", "rev-vdW-DF2 single point on a slab in our DFT code, with a search for lower electronic states, 3 runs (96 atoms): 28 to 332 s each on 16 vCPUs (AMD EPYC, Intel Xeon).", "a search for a fragment's poses with the learned potential PET-MAD (91 atoms): 348 s on 16 vCPUs (AMD EPYC).", "a search for a fragment's poses among spectators with the learned potential PET-MAD (103 atoms): 649 s on 16 vCPUs (Intel Xeon).", "r²SCAN+rVV10 single point on a slab in our DFT code, with a search for lower electronic states (96 atoms): 170 s on 16 vCPUs (Intel Xeon).", "optB88-vdW single point on a slab in our DFT code, with a search for lower electronic states (96 atoms): 48 s on 16 vCPUs (AMD EPYC).", "RPBE single point on a slab in our DFT code, with a search for lower electronic states (96 atoms): 37 s on 16 vCPUs (AMD EPYC).", "rev-vdW-DF2 single point on a slab in our DFT code, with a search for lower electronic states (103 atoms): 765 s on 32 vCPUs (Intel Xeon).", "rev-vdW-DF2 force constants of an adsorbate by finite differences in our DFT code, 2 runs (103 atoms): 477 to 586 s each on 16 vCPUs (AMD EPYC).", "r²SCAN+rVV10 single point on a slab in our DFT code, with a search for lower electronic states (103 atoms): 1,170 s on 32 vCPUs (Intel Xeon).", "optB88-vdW single point on a slab in our DFT code, with a search for lower electronic states (103 atoms): 559 s on 32 vCPUs (Intel Xeon).", "RPBE single point on a slab in our DFT code, with a search for lower electronic states (103 atoms): 160 s on 32 vCPUs (Intel Xeon)."]}